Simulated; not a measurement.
{"formula": "IrZnSn", "space_group": "P4/nmm", "property": "orbital make-up of the electronic states", "method": {"name": "r²SCAN, with Löwdin's projections of the states", "program": "our DFT code", "known_error": "In our tests on 61 crystals, our DFT code and VASP agreed within 0.05 eV on a centre and 1 point on a share nine times in ten, but another choice of orbitals often changes a share by 10 to 60% of itself, and typically moves a centre by 0.1 eV, or by 0.3 for an early metal's d and 0.7 for a metal's p."}, "notes": ["Our DFT code projects the states on free atoms' orbitals, made orthogonal by Löwdin's method, and our own script averages over energy, so counts and shares are approximate.", "A shell's centre is the mean energy of the middle 80% of its filled states, over all its element's atoms, and its marks are the means around their 10% and 90% points. Its count includes its share of the bonds, so a formally empty shell has one too.", "In our tests against measurement (in arXiv:1505.05245 and arXiv:2007.11150), r²SCAN put the d states of Zn and Cd 1.6 to 3.2 eV too high.", "Energies are from the Fermi level, and states are counted down to −12 eV, or −17 for Zn 3d, Sn 5s and Sn 5p. A shell may have gaps between its marks, so its centre is a mean and needn't be a level. Weight in a distant band can pull a mark far out, and the centre too.", "Densities of states are of both spins, and are converged to about 5%, except beside narrow peaks and in dips. Those at the Fermi level are averaged over about 0.1 eV, so beside a steep edge they take in its tail.", "The rest of the states lies in shells that aren't named, such as most elements' outer s, or in no orbital, as between the atoms. Most metals' empty p shells aren't projected on, so their neighbours' counts and shares take in part of that weight.", "These states are calculated without spin–orbit coupling, which would split Ir 5d and Sn 5p."], "values": {"filled_shells": {"Ir 5d": {"electrons_per_atom": 8.3, "centre_eV": -2.99, "lower_mark_eV": -5.9, "upper_mark_eV": -1.3}, "Zn 3d": {"electrons_per_atom": 10.0, "centre_eV": -7.42, "lower_mark_eV": -7.6, "upper_mark_eV": -6.8}, "Sn 5s": {"electrons_per_atom": 1.6, "centre_eV": -7.58, "lower_mark_eV": -10.0, "upper_mark_eV": -2.1}, "Sn 5p": {"electrons_per_atom": 2.9, "centre_eV": -3.7, "lower_mark_eV": -7.4, "upper_mark_eV": -0.9}}, "states_at_the_fermi_level_per_eV_per_atom": 0.27, "mean_states_per_eV_per_atom_in_ranges_from_the_fermi_level": {"−1.5 to 0 eV": 0.43, "−0.3 to 0 eV": 0.33, "0 to 0.3 eV": 0.26, "0 to 1.5 eV": 0.36}, "shares_at_the_fermi_level_percent": {"Sn 5p": 41, "Ir 5d": 33, "Sn 5s": 4, "Zn 3d": 1, "the rest": 20}, "states_at_the_fermi_level_per_eV_per_atom_of_its_element": {"Ir 5d": 0.27, "Zn 3d": 0.011, "Sn 5s": 0.035, "Sn 5p": 0.34}}, "structure": {"origin_choice": 2, "cell": {"a": 4.24, "c": 5.987}, "sites": [["Ir", "2a", 0.75, 0.25, 0], ["Zn", "2c", 0.25, 0.25, 0.2621], ["Sn", "2c", 0.25, 0.25, 0.7101]], "relaxed_in": "r²SCAN", "starting_structure": "a calculated one from the Alexandria database"}, "ground_state": {"method": "r²SCAN", "program": "our DFT code", "energy_above_hull_meV_per_atom": 67, "magnetic_order": "none"}, "notes_on_the_results": {"notes": ["Within 1.5 eV of the Fermi level the density of states, per eV and atom and averaged over about 0.1 eV, is highest (0.74) at the lower end of that range. Within 1.5 eV of the Fermi level it is lowest (0.22) at +0.45 eV."]}, "run_times": {"this_property": ["Our DFT code, r²SCAN single point with density of states (6 atoms, 486 k-points, 2,816-point k-mesh for the density of states): 31 s on 4 vCPUs (AMD EPYC)."]}}